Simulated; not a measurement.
{"formula": "La4Ce3AcN8", "space_group": "R-3m", "property": "magnetic ground state among collinear orders", "method": {"name": "r²SCAN", "program": "dft", "known_error": "On compounds of Ce, Yb and the actinides in our tests, it told rightly whether a magnet has a net moment or is an antiferromagnet in 29 of 41, and gave moments to 30 of 43 that have no magnetic order."}, "notes": ["The moments are spins alone, and a site's is that within a sphere whose radius is about 0.4 of its atom's shortest bond.", "The values with spin–orbit coupling rest on a further run, with no atom moved and the spins started along c. All the others leave it out.", "r²SCAN leaves the 4f electron of trivalent Ce at the Fermi level, which can make an insulator a metal. A partly filled 4f shell has several states in r²SCAN, and a calculation can end in one that is up to 0.1 eV per atom above the lowest.", "r²SCAN can give a metal moments that are too large, or that the real one lacks, and can choose the wrong order.", "The moment on Ce is the spin alone, without the orbital moment, which opposes the spin and is usually larger."], "caution": "Some of these results are doubtful; see the notes after them.", "values": {"magnetic_order": "antiferromagnetic", "kind_of_order_is_decided_in_this_method": false, "net_moment_μB_per_formula_unit": 0.0, "site_moments_μB": {"Ce": [0.54, -0.54]}, "with_spin_orbit": {"sizes_of_spin_moments_μB": {"Ce": 0.52}}, "without_it_on_the_same_k_points": {"sizes_of_spin_moments_μB": {"Ce": 0.55}}, "list_of_orders": [{"order": "the ground state's order (spins opposed in none of the Ce–Ce pairs at 3.71 Å and half at 6.42 Å)", "energy_meV_per_magnetic_atom": -3.9}, {"order": "parallel spins", "energy_meV_per_magnetic_atom": 0}, {"order": "spins opposed in 1/3 of the Ce–Ce pairs at 3.71 Å and half at 6.42 Å", "energy_meV_per_magnetic_atom": 2.4}, {"order": "spins opposed in 2/3 of the Ce–Ce pairs at 3.71 Å and half at 6.42 Å", "energy_meV_per_magnetic_atom": 9.2}]}, "structure": {"cell": {"a": 7.411, "c": 18.164}, "sites": [["La", "3a", 0, 0, 0], ["La", "9e", 0.5, 0, 0], ["Ce", "9d", 0.5, 0, 0.5], ["Ac", "3b", 0, 0, 0.5], ["N", "6c", 0, 0, 0.2455], ["N", "18h", 0.16, 0.84, 0.0867]], "relaxed_in": "r²SCAN", "starting_structure": "a calculated one from the Alexandria database"}, "ground_state": {"method": "r²SCAN", "program": "dft", "energy_above_hull_meV_per_atom": 28}, "notes_on_the_results": {"notes": ["By their coarse meshes of k-points, the list's energies can be several meV off.", "The magnetic order is undecided, since the lowest states are too close to rank with confidence. One of them has a net moment of 1.9 μB per formula unit, and the values are for another. Spins are parallel out to 3.71 Å, and opposed in half of the Ce–Ce pairs at 6.42 Å and in half at 7.41 Å. The spins form alternating (001) layers, 6.1 Å apart.", "This is the lowest state found from eight collinear starts. The list's distances and energies, per Ce, are from rougher runs with fewer k-points, on the structure relaxed from parallel spins. With the full k-points, and relaxed only where that promised a gain, this state lies 0.9 meV per Ce below parallel spins. Relaxing this order promised next to no gain, so its structure is the one to which the parallel start relaxed. The list leaves out further states, from +10.3 up."]}}